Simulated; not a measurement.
{"formula": "Y5Ge2Sb", "space_group": "I4/mcm", "property": "Bader charges", "method": {"name": "r²SCAN, with Bader's analysis of the density", "program": "our DFT code", "known_error": "In our tests on over 100 crystals, our DFT code's and VASP's mean charges of an element differed by 0.01 e in the median, and by about 0.3 e at most, in perchlorates, where our DFT code's match a calculation with all the electrons."}, "notes": ["Sites are numbered by element in the order of the structure's list, and are given only where an element's atoms differ by 0.05 e or more.", "A Bader charge is not an oxidation state: in a salt it's usually smaller, and in an alloy it also counts how the atoms share the space.", "Our own script averages the atoms' charges, and gives any maximum of the density on a bond between two like atoms of a non-metal or metalloid to those atoms.", "Electrons between the atoms, as in an electride, count as an atom's unless the density has a maximum there.", "The values leave out spin–orbit coupling.", "The remaining notes are on the crystal's structure and ground state.", "r²SCAN can give a metal moments that are too large, or that the real one lacks, and can choose the wrong order."], "structure": {"cell": {"a": 7.865, "c": 13.567}, "sites": [["Y", "4c", 0, 0, 0], ["Y", "16l", 0.1562, 0.6562, 0.1413], ["Ge", "8h", 0.3506, 0.8506, 0], ["Sb", "4a", 0, 0, 0.25]], "relaxed_in": "r²SCAN", "starting_structure": "a calculated one from the Alexandria database"}, "values": {"mean_charges_e": {"Y": 1.38, "Ge": -2.18, "Sb": -2.2}, "charges_of_unlike_sites_e": {"Y1": 1.45, "Y2": 1.36}, "mean_basin_volumes_Å3": {"Y": 19.3, "Ge": 32.9, "Sb": 44.3}, "electrons_outside_the_atoms_per_formula_unit": 0.32}, "ground_state": {"method": "r²SCAN", "program": "our DFT code", "energy_above_hull_meV_per_atom": 45, "magnetic_order": "ferromagnetic"}, "notes_on_the_results": {"notes": ["The density has maxima away from the nuclei, whose 0.32 electrons per formula unit belong to no atom."]}, "run_times": {"this_property": ["Our DFT code, r²SCAN single point with Bader charges (16 atoms, 245 k-points, spin-polarised): 44 s on 16 vCPUs (AMD EPYC)."]}}